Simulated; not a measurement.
{"formula": "Ba5Mg4Ag4", "space_group": "I4/m", "property": "plasma frequency and Fermi velocity", "method": {"name": "r²SCAN", "program": "The DFT code and BoltzTraP2 26.3.1", "known_error": "In our tests on 28 metals, its plasma frequencies missed the measured ones by 13% in the median and were mostly too high, most of all in the magnets Fe and FeSn, at 1.7 and 2.6 times the measured."}, "notes": ["BoltzTraP2 interpolated the bands from 1498 irreducible k-points. The sums over the Fermi surface are at 300 K, without spin–orbit coupling. The plasma frequency is Drude's, unscreened. All electrons are taken to have one mean free path λ, which isn't calculated. Correlations that make electrons heavier are left out."], "values": {"plasma_frequency_eV": 2.72, "rms_fermi_velocity_1e5_m_per_s": 3.51, "resistivity_times_mean_free_path_1e-16_ohm_m2": 25.5, "lowest_plasma_frequency_eV": 2.27, "highest_plasma_frequency_eV": 3.46, "resistivity_times_mean_free_path_along_best_axis_1e-16_ohm_m2": 17.6, "resistivity_times_mean_free_path_along_worst_axis_1e-16_ohm_m2": 32.9}, "structure": {"cell": {"a": 13.175, "c": 4.893}, "sites": [["Ba", "2a", 0, 0, 0], ["Ba", "8h", 0.2932, 0.3676, 0], ["Mg", "8h", 0.0976, 0.5666, 0], ["Ag", "8h", 0.051, 0.2771, 0]], "relaxed_in": "r²SCAN", "starting_structure": "a calculated one from the Alexandria database"}, "ground_state": {"method": "r²SCAN", "program": "dft", "energy_above_hull_meV_per_atom": 34, "magnetic_order": "none"}, "notes_on_the_results": {"notes": ["The plasma frequency is 2.27 eV in the ab plane and 3.46 along c, with a root mean square of 2.72. On their own k-mesh, these sums have 0.75 states per eV and atom at the Fermi level.", "The resistivity times λ is 32.9 × 10⁻¹⁶ Ω m² in the ab plane and 17.6 along c, with a harmonic mean of 25.5."]}, "run_times": {"this_property": ["r²SCAN single point with band energies, 10 runs (13 atoms, 135 k-points): from 10 s (bands at 31 k-points) to 55 s (bands at 749 k-points) on 16 vCPUs (AMD EPYC), summing to 5.1 min.", "BoltzTraP2, band interpolation and Boltzmann transport, 5 runs (13 atoms, 9 bands): from 2 s (31 irreducible k-points) to 12 s (1,498 irreducible k-points) on 4 vCPUs (Intel Xeon), summing to 22 s.", "Together these used 83 vCPU-minutes."]}}